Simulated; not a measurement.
{"formula": "KTlSiTe2S", "space_group": "C2/m", "property": "spin–orbit splittings at the band edges", "method": {"name": "r²SCAN with spin–orbit coupling", "program": "dft", "known_error": "In our tests on 11 semiconductors with no atom heavier than tellurium, r²SCAN's split-off energies were typically 5% under the measured ones (in Carrier and Wei, arXiv:cond-mat/0403409), while its gaps are usually too narrow, and its spin splittings have had only one test against measurement (Sakano et al., arXiv:1205.3005)."}, "notes": ["The bands, and so the gap, were made self-consistent with spin–orbit coupling, with no atom moved.", "The crystal has an inversion, which with time reversal keeps every level twofold, so no band's spins are split.", "Coordinates of k are in the reciprocal axes of the conventional cell.", "The remaining notes are on the crystal's structure and ground state.", "The gap in r²SCAN+rVV10 is typically 20 to 30% too narrow, by our tests."], "values": {"r²SCAN_gap_without_the_coupling_eV": 1.77, "r²SCAN_gap_with_the_coupling_eV": 1.66, "valence_top_at": "near k = (0.04, 0.54, −0.42)", "conduction_bottom_at": "near k = (0.99, 0.28, 0)", "valence_spin_splitting_meV": 0, "valence_spin_splitting_coefficient_α_eV_Å": 0, "conduction_spin_splitting_meV": 0, "conduction_spin_splitting_coefficient_α_eV_Å": 0}, "structure": {"cell": {"a": 13.699, "b": 6.93, "c": 10.13, "beta": 125.87}, "sites": [["K", "4i", 0.2405, 0, 0.8475], ["Tl", "4i", 0.389, 0, 0.6139], ["Si", "4i", 0.1029, 0, 0.1713], ["Te", "4i", 0.0869, 0, 0.4009], ["Te", "4i", 0.3111, 0, 0.2483], ["S", "4g", 0, 0.2352, 0]], "relaxed_in": "r²SCAN+rVV10", "starting_structure": "a calculated one from the Open Quantum Materials Database"}, "ground_state": {"method": "r²SCAN+rVV10", "program": "dft", "energy_above_hull_meV_per_atom": 10, "magnetic_order": "none"}, "notes_on_the_results": {"notes": ["Without the coupling, neither edge is a threefold level that lies clear of the other bands, so no split-off energy is given."]}, "run_times": {"this_property": ["r²SCAN single point, 2 runs (12 atoms): 13 s (30 k-points) and 31 s (108 k-points) on 4 vCPUs (Intel Xeon).", "r²SCAN single point with band energies, 2 runs (12 atoms, 30 k-points): 12 s (bands at 63 k-points) and 16 s (bands at 51 k-points) on 16 vCPUs (Intel Xeon).", "r²SCAN single point with band energies (12 atoms, 30 k-points, bands at 30 k-points): 27 s on 4 vCPUs (Intel Xeon).", "r²SCAN+SOC single point with band energies (12 atoms, 30 k-points, with a search for the band edges over many further k-points): 36 s on 16 vCPUs (Intel Xeon).", "Together these used 22 vCPU-minutes."]}}